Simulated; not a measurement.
{"formula": "La2NiAuN", "space_group": "P4/mmm", "property": "Mössbauer parameters", "of": {"nucleus": "197Au"}, "method": {"name": "r²SCAN", "program": "dft", "known_error": "Those of linear gold(I) were 11 to 38% too small, and those of square-planar gold(III) up to 1.9 mm/s off, most of all where the measured one is near zero. These runs use the DFT code's usual PAW data, as the ground state did."}, "notes": ["The hyperfine field rests on the calculated magnetic order, leaves out its orbital and dipolar parts, which can be as large, and isn't given as a value. It has hardly been tested at this nucleus, and may be several times off.", "Spin–orbit coupling is left out, which can move the gradients at and beside Au. In our tests it moved some heavy elements' by next to nothing, and Bi's in Bi₂Se₃ by over half.", "The gradients are those of the magnetic state, whose order, uneven filling of the orbitals or slight distortion can give a site a gradient or an asymmetry that the structure's symmetry forbids.", "The line was fitted to shifts from −1.47 to +2.45 mm/s, so one outside that range may be further off."], "caution": "Some of these results are doubtful; see the notes after them.", "structure": {"cell": {"a": 5.249, "c": 3.709}, "sites": [["La", "2e", 0, 0.5, 0.5], ["Ni", "1a", 0, 0, 0], ["Au", "1c", 0.5, 0.5, 0], ["N", "1b", 0, 0, 0.5]], "relaxed_in": "r²SCAN", "starting_structure": "a calculated one from the Alexandria database"}, "values": {"sites": {"Au": {"isomer_shift_mm_per_s": null, "quadrupole_splitting_mm_per_s": -0.07, "contact_hyperfine_field_T": null}}}, "ground_state": {"method": "r²SCAN", "program": "dft", "energy_above_hull_meV_per_atom": 108, "magnetic_order": "ferromagnetic"}, "notes_on_the_results": {"notes": ["The parameters are for atoms at rest. Velocities are for the γ ray of 77.3 keV. The splitting has the sign of eQVzz, for the ground level's tabulated quadrupole moment Q of +547 mb (Stone, IAEA, INDC(NDS)-0833, 2021).", "At Au the isomer shift comes out as +7.30 mm/s.", "At Au, a coarser mesh of k-points changes the quadrupole splitting by 0.04 mm/s.", "So its gradient, in 10²¹ V/m², isn't given as a value: Vzz = −0.70 along c and η = 0.", "At Au the calculation gives a contact hyperfine field of −9.6 T, counted as positive along the crystal's net spin moment.", "By Löwdin's projections in the DFT code, Au's d orbitals hold 9.58 electrons, and dxy + dx²−y² − (dxz + dyz)/2 − dz² is +0.01, with z along the axis of Vzz. These counts move charge from anions to cations, so they compare only between sites with like neighbours, and to about 0.03 electron. A positive imbalance makes Vzz more positive, but uneven p orbitals, which aren't counted, often outweigh it.", "The isomer shift is against a source in Pt, from the density at the nucleus by a straight line that is fitted to the measured shifts of 12 sites. It misses those by nearly a fifth of their range, so the shift isn't given as a value.", "The remaining notes are on the crystal's structure and ground state.", "DFT often gives a metal weak moments that the real one lacks, so this one's may not be real."]}, "run_times": {"this_property": ["r²SCAN single point with electric field gradients (5 atoms, 3,630 k-points, spin-polarised): 2.7 min on 4 vCPUs (Intel Xeon).", "r²SCAN single point with electric field gradients on a coarser k-mesh as a check (5 atoms, 1,782 k-points, spin-polarised): 2.2 min on 4 vCPUs (Intel Xeon).", "r²SCAN single point (5 atoms, 896 k-points, spin-polarised): 34 s on 4 vCPUs (AMD EPYC).", "Together these used 22 vCPU-minutes."]}}